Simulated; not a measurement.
{"formula": "CsFe2PdBr8", "space_group": "P1", "property": "effective masses", "method": {"name": "r²SCAN+U+rVV10 without spin–orbit coupling or phonons, as the bare bands' conductivity masses, averaged over each edge's carriers at 300 K", "program": "The DFT code and BoltzTraP2 26.3.1"}, "notes": ["A carrier's mass is the harmonic mean over directions.", "The distance to the next band is the least at one k-point, among the states within 0.1 eV of the edge.", "A density-of-states mass is that of one band with both spins which would hold as many carriers.", "The moments are held in their order, which a real crystal may have lost at 300 K. Another order, even of nearly the same energy, can halve or double a heavy mass.", "Values are capped at 50 mₑ. A heavier mass is only rough, and the interpolation's noise can make it far too light.", "These masses can depend strongly on the U, and with the same U two codes differed by a quarter in one of our tests. Real carriers in such a crystal may hop as small polarons, which are left out.", "Coordinates of k are in the reciprocal axes of the conventional cell.", "The remaining notes are on the crystal's structure and ground state.", "r²SCAN+U+rVV10 can choose the wrong magnetic order, or give one to a crystal that really has none.", "With a U, an order of the d orbitals can distort a crystal far more than it really does."], "caution": "Some of these results are doubtful; see the notes after them.", "structure": {"cell": {"a": 6.531, "b": 6.535, "c": 9.81, "alpha": 81.12, "beta": 80.89, "gamma": 68.87}, "sites": [["Cs", "1a", 0, 0, 0], ["Fe", "1a", 0.3771, 0.3779, 0.2901], ["Fe", "1a", 0.6017, 0.6012, 0.6913], ["Pd", "1a", 0.9981, 0.9971, 0.4917], ["Br", "1a", 0.2123, 0.709, 0.6905], ["Br", "1a", 0.2338, 0.2332, 0.5135], ["Br", "1a", 0.2854, 0.7847, 0.2994], ["Br", "1a", 0.3235, 0.3328, 0.0619], ["Br", "1a", 0.6762, 0.678, 0.8995], ["Br", "1a", 0.7092, 0.2118, 0.6913], ["Br", "1a", 0.7564, 0.7547, 0.4862], ["Br", "1a", 0.7835, 0.2836, 0.3009]], "relaxed_in": "r²SCAN+U+rVV10 (U = 2.5 eV on Fe)", "starting_structure": "a calculated one from the Alexandria database"}, "values": {"electron_mass_mₑ": 2.1, "electron_masses_by_direction_mₑ": {"along [1−10]": 0.76, "along c": 7.9, "at 12° from [110]": "over 50"}, "electron_density_of_states_mass_mₑ": 3.4, "effective_density_of_conduction_states_at_300_K_per_cm3": 1.6e+20, "conduction_bottom_at": "near k = (0.24, −0.25, 0.49)", "distance_to_the_next_conduction_band_of_its_spin_eV": 0.27, "distance_to_the_conduction_bottom_of_the_other_spin_eV": 0.1, "hole_mass_mₑ": 4.5, "hole_masses_by_direction_mₑ": {"at 3° from [110]": 2.5, "at 3° from [1−10]": 3.9, "normal to the ab plane": "over 50"}, "hole_density_of_states_mass_mₑ": 4.7, "effective_density_of_valence_states_at_300_K_per_cm3": 2.6e+20, "valence_top_at": "near k = (0.31, −0.28, 0.49)", "distance_to_the_next_valence_band_of_its_spin_eV": 0.17, "distance_to_the_valence_top_of_the_other_spin_eV": 0.5}, "ground_state": {"method": "r²SCAN+U+rVV10", "program": "dft", "energy_above_hull_meV_per_atom": 98, "magnetic_order": "ferrimagnetic"}, "notes_on_the_results": {"notes": ["Electrons, whose edge lies at a point near k = (0.24, −0.25, 0.49): 0.76 mₑ along [1−10], 7.91 along c and 100 at 12° from [110], with a harmonic mean of 2.07. Their density-of-states mass, that of one band with both spins which would hold as many carriers as all their valleys do, is 3.43 mₑ. At the edge's own wavevector, the next band of its spin lies 0.41 eV higher. Among the states within 0.1 eV of the edge, that vertical distance falls to about 0.27 eV. The other spin's edge lies about 0.10 eV higher.", "Holes, whose edge lies at a point near k = (0.31, −0.28, 0.49): 2.52 mₑ at 3° from [110], 3.87 at 3° from [1−10] and 57 normal to the ab plane, with a harmonic mean of 4.46. Their density-of-states mass, that of one band with both spins which would hold as many carriers as all their valleys do, is 4.70 mₑ. At the edge's own wavevector, the next band of its spin lies 0.33 eV lower. Among the states within 0.1 eV of the edge, that vertical distance falls to about 0.17 eV. The other spin's edge lies about 0.50 eV lower.", "HSE06 puts the conduction bottom at zone-boundary point k = (0.5, 0.5, 0.5), so the electrons' masses may differ from these.", "HSE06 puts the valence top near k = (0.24, −0.25, 0.49), so the holes' masses may differ from these.", "The gap of these bands, 0.72 eV, is well under HSE06's, 1.43, but HSE06 can overstate the gaps of such compounds, so either may be the nearer.", "The remaining notes are on the crystal's structure and ground state.", "The crystal's structure is within 0.1 Å of space group Cm.", "The crystal's relaxation began in space group C2/m with 12 atoms in the primitive cell, and didn't keep that symmetry.", "The crystal has moments on Pd, which has no U, and in our tests on such compounds the gap in r²SCAN+U+rVV10 was typically a third of HSE06's."], "on_the_method": {"known_error": "We have no test on magnets or on bands as narrow as its holes', whose masses depend strongly on the functional and the U, and whose real carriers often hop as small polarons."}}, "run_times": {"this_property": ["r²SCAN+U+rVV10 single point with band energies, 6 runs (12 atoms, 120 k-points, spin-polarised): from 39 s (bands at 2 k-points) to 2.2 min (bands at 320 k-points) on 16 vCPUs, summing to 8.0 min.", "BoltzTraP2, band interpolation and Boltzmann transport (12 atoms, 8 bands, 605 irreducible k-points): 9 s on 4 vCPUs (AMD EPYC).", "Together these used 2.1 vCPU-hours."]}}